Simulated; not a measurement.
{"formula": "Ba2Te2S5", "space_group": "P-1", "property": "large polarons", "method": {"name": "r²SCAN+rVV10, by Fröhlich's model and Feynman's solution of it, from the band masses, the Born charges and the vibrations at Γ, with the response to a field in r²SCAN", "program": "dft", "known_error": "In our tests on six simple semiconductors and halides, the electrons' coupling lay within 20% of the value that follows from measurements in five (listed by Devreese, arXiv:cond-mat/0004497) and was half of it in CuCl (whose measured phonon we took from memory), and holes, edges of d or f bands and compounds of Pb, Bi or Po weren't tested."}, "notes": ["Spin–orbit coupling is left out. Where an edge is made of the levels of Te, other than s levels, it can change that carrier's mass severalfold, and the other values change with the mass.", "Masses are in electron masses, at the polar phonons' energy from each band edge, and α is the Fröhlich coupling. The model leaves out short-range forces, which can trap a carrier whatever its α.", "Here k is in the reciprocal vectors of the cell that is given.", "The remaining notes are on the crystal's structure and ground state.", "Without spin–orbit coupling, a narrow gap in r²SCAN+rVV10 of a compound of Sb, Te, Hg or Tl can be too wide as well as too narrow."], "caution": "Some of these results are doubtful; see the notes after them.", "values": {"electron_frohlich_coupling": null, "electron_polaron_binding_meV": null, "electron_polaron_mass_m_e": null, "hole_frohlich_coupling": null, "hole_polaron_binding_meV": null, "hole_polaron_mass_m_e": null, "mean_longitudinal_polar_phonon_meV": null}, "structure": {"cell": {"a": 5.632, "b": 6.392, "c": 8.345, "alpha": 68.1, "beta": 76.78, "gamma": 87.16}, "sites": [["Ba", "2i", 0.3455, 0.6521, 0.2206], ["Te", "2i", 0.2084, 0.9063, 0.7143], ["S", "1a", 0, 0, 0], ["S", "2i", 0.1877, 0.5847, 0.6336], ["S", "2i", 0.4119, 0.162, 0.1954]], "relaxed_in": "r²SCAN+rVV10", "starting_structure": "a calculated one from the Alexandria database"}, "ground_state": {"method": "r²SCAN+rVV10", "program": "dft", "energy_above_hull_meV_per_atom": 82, "magnetic_order": "none"}, "notes_on_the_results": {"notes": ["A vibration at Γ is imaginary, at 100i cm⁻¹, so the crystal would distort. That vibration's kinetic energy is 85% S and 11% Te.", "ε∞ is 7.53. What follows is for the undistorted crystal, and leaves out any vibration that stays imaginary with the long wave's own field. By the others, 1/ε∞ − 1/ε₀, as a mean over directions, is 0.0699. The longitudinal polar modes that screen most lie between 7 and 42 meV. One mean stands for them only roughly. Of all this, only ε∞ counts as a value.", "Electrons, at the zone-boundary point k = (0, 0.5, 0.5): the conductivity mass is 1.4, and α uses ⟨√m⟩² = 1.9. Summed over the polar modes, α is 2.52, and with a mean phonon of 20 meV the length √(ħ/2mω) is 10.0 Å. The polaron is bound by 53.3 meV, and its mass is 3.4. With the band's anisotropy, the coupling is taken to add to the polaron's mass as α = 3.89 would in a round band. By direction and band, the masses run from about 0.65 to 20 or more, so one mass stands for them only roughly. None of these numbers for the electrons counts as a value, since the crystal would distort.", "Holes, at a point near k = (0.51, 0.17, 0.25): the conductivity mass is 0.82, and α uses ⟨√m⟩² = 0.92. Summed over the polar modes, α is 1.91, and with a mean phonon of 20 meV the length √(ħ/2mω) is 14.2 Å. The polaron is bound by 40.1 meV, and its mass is 1.2. By direction and band, the masses run from about 0.55 to 2.9 or more, so one mass stands for them only roughly. Another valley at a point near k = (0.04, 0.36, 0.04), 0.09 eV further from the gap, is left out. None of these numbers for the holes counts as a value, since the crystal would distort.", "With so narrow a calculated gap, ε∞ and a light band's mass can be far off, and the polarons' values with them."]}, "run_times": {"this_property": ["r²SCAN+rVV10 finite-difference Γ-point phonons with their ground state (9 atoms, 96 k-points): 2.0 min on 16 vCPUs (Intel Xeon).", "r²SCAN DFPT permittivity and Born charges with their ground state (9 atoms, 96 k-points, further k-points of its own for the field's response): 45 s on 16 vCPUs (Intel Xeon).", "r²SCAN+rVV10 single point with band energies, 9 runs (9 atoms, 96 k-points): from 5 s (bands at 30 k-points) to 20 s (bands at 393 k-points) on 16 vCPUs, summing to 76 s.", "Together these used 65 vCPU-minutes."]}}